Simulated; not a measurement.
{"formula": "BaMgMnF7", "space_group": "P2_1/c", "property": "refractive index and optical absorption", "method": {"name": "r²SCAN+U by independent particles, moved to HSE06's gap, without excitons, local fields, phonons or spin–orbit coupling", "program": "dft", "known_error": "We have no test on magnets, and in our tests on 54 other crystals with direct gaps over 1.2 eV, it missed the refractive index measured below the gap by 3% on average."}, "notes": ["In a magnet one shift for all transitions is crude, and those within an ion's own shell, which colour many such crystals, are missing.", "The onsets share the error of HSE06's gap. In our tests on 44 magnetic insulators of 3d metals, HSE06 missed the measured gap, mostly an edge of absorption, by 0.7 eV on average, and was usually too wide.", "Coordinates of k are in the reciprocal axes of the conventional cell.", "The remaining notes are on the crystal's structure and ground state.", "In our tests on five chlorides and bromides, the gap in r²SCAN with a U was up to 1.5 eV too narrow. We have tested no fluoride, whose gap may be several eV too narrow.", "r²SCAN+U can choose the wrong magnetic order, or give one to a crystal that really has none."], "caution": "The crystal's structure or ground state is in some doubt; see the notes after the results.", "structure": {"cell": {"a": 5.669, "b": 9.817, "c": 9.404, "beta": 93.68}, "sites": [["Ba", "4e", 0.2283, 0.1846, 0.4988], ["Mg", "4e", 0.1938, 0.6014, 0.3106], ["Mn", "4e", 0.3082, 0.611, 0.6888], ["F", "4e", 0.0239, 0.7225, 0.7576], ["F", "4e", 0.1192, 0.5404, 0.1224], ["F", "4e", 0.1265, 0.0459, 0.1326], ["F", "4e", 0.2426, 0.6861, 0.509], ["F", "4e", 0.3698, 0.0583, 0.8753], ["F", "4e", 0.3842, 0.5431, 0.8642], ["F", "4e", 0.469, 0.7182, 0.2537]], "relaxed_in": "r²SCAN+U (U = 1.7 eV on Mn)", "starting_structure": "a calculated one from the Materials Project"}, "values": {"refractive_index_at_long_wavelengths": 1.52, "electronic_permittivity": 2.32, "refractive_index_at_589_nm": 1.54, "refractive_index_at_589_nm_by_polarisation": {"at 18° from a": 1.5, "along b": 1.54, "at 22° from c": 1.57}, "birefringence_at_long_wavelengths": 0.059, "birefringence_at_589_nm": 0.063, "abbe_number": 61, "onset_of_direct_absorption_at_1_per_μm_eV": 3.74, "onset_above_band_gap_eV": 0.14, "onset_of_direct_absorption_at_10_per_μm_eV": 6.74, "direct_absorption_at_589_nm_per_μm": 0, "efficiency_of_an_ideal_solar_cell_0.5_μm_thick_by_direct_absorption_percent": 0.4}, "ground_state": {"method": "r²SCAN+U", "program": "dft", "energy_above_hull_meV_per_atom": 15, "magnetic_order": "ferromagnetic", "kind_of_order_is_decided_in_this_method": false}, "notes_on_the_results": {"notes": ["Every transition is moved up by 1.79 eV, which makes the least direct gap 3.63 eV, as in HSE06. The band gap in HSE06 is 3.60 eV, and without phonons nothing is absorbed between the two.", "The transition across r²SCAN+U's least direct gap, at the zone-boundary point k = (0.5, 0, 0), is forbidden or nearly so: its Kane energy 2|p|²/m is under 0.01 eV. No transition at that point up to 3.0 eV higher has a mean Kane energy of 1 eV.", "Some polarisation reaches 1 per μm at 3.66 eV, and each has done so by 5.24 eV. But they don't all reach it at once until 5.49 eV.", "Up to 11 eV, the mean ε₂, smoothed by 0.1 eV, has peaks of 0.65 at 6.9 eV, 1.4 at 8.0 eV and 1.0 at 10.6 eV.", "The remaining notes are on the crystal's structure and ground state.", "The magnetic order is undecided, since the lowest states are too close to rank with confidence.", "The gap depends on the order: in r²SCAN+U and on the same k-points, another state, with opposed spins and no net moment, has a gap that is 0.08 eV wider."]}, "run_times": {"this_property": ["HSE06 single point with band energies (40 atoms, 16 k-points, bands at 5 k-points, spin-polarised): 53 s on 32 vCPUs (AMD EPYC).", "r²SCAN+U single point with independent-particle optics (40 atoms, 84 k-points, 330 bands, k·p interpolation between the k-points, spin-polarised): 2.8 min on 16 vCPUs (AMD EPYC).", "r²SCAN+U single point with independent-particle optics (40 atoms, 84 k-points, 1 k-point for the optics, 96 empty bands, spin-polarised): 2.1 min on 16 vCPUs (AMD EPYC).", "Together these used 1.8 vCPU-hours."]}}